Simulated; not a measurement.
{"material": "amorphous SiO₂/largely crystalline HfO₂ with an oxide layer of 50% Pb and 50% Sr", "family": "dipole layers between amorphous silica and largely crystalline hafnia", "design": {"dopant": "Sr", "codopant": "Pb", "share": 50}, "added_cations_1e14_per_cm2": {"Pb": 3.63, "Sr": 3.63}, "method": "Learned potentials made this structure. NEP89 quenched the two films, and PET-MAD relaxed them, and then, with every mass set to 25 u, melted the middle of the stack at 5000 K, held it at 3200 K for 4.5 ps, cooled it to 1400 K in 9 ps and then to 100 K, and relaxed it. r²SCAN at 500 eV (PAW, Γ point, dipole correction) then relaxed it for up to 12 steps, towards 0.12 eV/Å. Atoms tagged 0 stayed where the potentials put them, and those tagged 2 moved as one body. The undoped stacks' and crystalline oxides' values were calculated beforehand in the DFT code, with the same PAW files. A threshold shift is the vacuum step of a blank, which is the same stack with a layer of HfO₂, less this stack's.", "check_against_measurements": "This method missed its check: for six elements, differences between mean shifts were 0.32 V off, where 0.25 was allowed and predicting no change gives 0.44. That supports a large change's direction, and not its size. The other quantities are unchecked. No measured shift was compared for Pb. Measured with Sr alone, in other stacks: the most negative of five caps of unknown dose (Kirsch et al., Applied Physics Letters, 2008), whose shifts were 0.25 to 0.6 V in size (Sivasubramani et al., VLSI Symposium 2007).", "limits": "There is no silicon channel, gate metal or fixed charge, and the layer was put at the interface by hand. The potentials have no explicit long-range electrostatics. PET-MAD's energies favour large dipoles more than r²SCAN's do, so it probably exaggerates differences between layers. The slab's free faces can set its gap. The melt's height is fixed by an assumed volume for each oxide, which the added thickness mostly repeats.", "note": "This is one small glass. Its step scatters from glass to glass by 0.6 to 1.2 V, depending on the layer, so only the mean of many is a prediction. A state's shares are as the DFT code divides it among the atoms, and another division would give other shares.", "zero_of_the_shifts": "The blank only adds HfO₂ to HfO₂, which should shift nothing, yet its vacuum step lies 0.26 ± 0.05 V from that of the stack with no layer, for an unknown cause. So the zero of these shifts is unsure by about that much, and those from the blank were mostly more negative than the measured ones.", "threshold_shift_of_all_cells_V": {"mean": -1.064, "standard_error": 0.081, "cells": 126, "mean_from_the_stack_with_no_layer": -0.791}, "r2SCAN": {"vacuum_step_hafnia_less_silica_eV": -0.897, "slab_gap_eV": 2.889, "highest_filled_state_shares": {"O": 0.74, "Si": 0.01, "Hf": 0.04, "Pb": 0.2, "Sr": 0.01}, "lowest_empty_state_shares": {"O": 0.33, "Si": 0.01, "Hf": 0.01, "Pb": 0.61, "Sr": 0.03}, "threshold_shift_V": -0.673, "largest_force_left_eV_per_angstrom": 0.092, "dopants": {"Pb": {"effective_coordination_number": 2.96, "oxygen_bond_angstrom": 2.307, "share_of_its_oxygens_on_Si": 0.38, "share_of_its_oxygens_on_Hf": 0.62}, "Sr": {"effective_coordination_number": 5.31, "oxygen_bond_angstrom": 2.544, "share_of_its_oxygens_on_Si": 0.37, "share_of_its_oxygens_on_Hf": 0.74}}, "Si_O_Si_bridges": 44, "oxygens_on_one_Si": 8, "O_O_bonds": 0}, "structure_from_the_learned_potentials": {"cell_angstrom": [10.5, 10.5, 29.0], "elements": "O Si Si O O Si Si O O Si O O O O O O Si Si O O O O O Si O O O O O Si O O Si Si Si O O O O O Si O Si O O Si O Si O O O O O O Si Si Si O Si O Si O O O O O Si Si Si O O O O O O O Hf O O Hf Hf O Hf O Hf O O Hf O O O Hf O O Hf O Hf O O Hf O O O O Hf O O O Hf Hf O O O Hf O Hf O Hf O O O Hf O Hf O Hf O O O Hf O O Hf O O Hf O Hf O O O Hf O O Pb Sr Sr O Pb Pb O O O O O Sr O Pb O Sr", "tags": "0111011010010010000011001111000001011000110100110100011000110100110110001221211212112121121222211112112222122112222121112112211212111221221121221111111111111111", "positions_angstrom": [[3.617, 1.126, 7.208], [6.309, 1.338, 10.483], [10.125, 0.473, 11.807], [0.333, 1.716, 12.554], [2.63, 7.328, 5.381], [7.354, 6.25, 11.263], [3.58, 1.034, 10.954], [6.095, 4.151, 5.618], [7.301, 6.168, 12.832], [1.507, 3.139, 6.004], [9.418, 0.23, 5.835], [1.947, 8.399, 9.725], [2.141, 4.634, 5.765], [0.182, 6.115, 5.827], [6.18, 2.885, 9.974], [10.441, 2.784, 5.672], [6.279, 2.517, 5.809], [1.749, 6.162, 6.157], [7.219, 9.412, 6.687], [8.988, 1.961, 7.758], [3.038, 10.242, 11.762], [9.978, 7.815, 13.621], [2.459, 2.173, 5.107], [8.832, 9.543, 6.788], [8.594, 5.22, 10.674], [4.563, 8.263, 11.017], [0.179, 6.886, 10.745], [0.372, 9.606, 11.345], [9.32, 8.074, 6.392], [2.61, 7.685, 8.477], [4.846, 8.746, 6.148], [6.202, 2.205, 7.407], [6.778, 5.261, 6.609], [9.227, 9.216, 14.075], [9.443, 6.507, 6.763], [7.41, 0.625, 9.577], [6.476, 1.349, 12.104], [1.699, 2.822, 7.599], [9.465, 6.393, 8.395], [7.808, 2.2, 5.357], [1.076, 8.204, 11.063], [4.904, 0.869, 14.319], [3.26, 8.761, 5.925], [8.136, 7.551, 10.548], [5.09, 1.649, 5.092], [9.194, 1.832, 6.133], [2.7, 1.702, 9.748], [3.551, 8.728, 12.211], [9.324, 9.931, 8.286], [5.952, 6.19, 10.452], [3.969, 6.852, 8.791], [2.619, 8.9, 7.402], [6.53, 4.688, 8.108], [9.714, 1.169, 10.348], [5.288, 1.926, 13.145], [3.077, 2.262, 8.235], [6.088, 8.315, 7.054], [6.265, 6.781, 6.564], [9.304, 6.566, 9.971], [3.981, 2.127, 12.123], [3.602, 1.123, 5.577], [4.926, 0.571, 10.171], [8.343, 5.433, 6.264], [1.749, 6.509, 7.765], [9.016, 10.336, 12.858], [10.093, 9.843, 15.294], [5.746, 3.326, 8.486], [8.896, 0.842, 8.982], [5.155, 7.434, 9.763], [5.972, 8.356, 8.687], [3.092, 10.142, 5.074], [4.138, 3.494, 8.335], [4.448, 2.858, 19.644], [0.321, 7.926, 21.902], [0.37, 9.677, 23.857], [9.683, 4.672, 13.946], [1.736, 9.676, 22.382], [3.976, 8.08, 18.864], [9.53, 2.733, 19.927], [6.985, 2.669, 22.401], [0.166, 7.96, 19.816], [5.573, 0.924, 21.912], [8.275, 6.008, 17.592], [4.484, 5.491, 18.701], [9.576, 4.42, 23.493], [1.348, 8.003, 18.151], [8.428, 9.673, 23.922], [2.706, 6.286, 18.346], [4.045, 8.587, 13.695], [8.096, 4.419, 22.114], [1.758, 4.347, 18.383], [6.984, 6.17, 22.4], [3.171, 9.674, 23.916], [8.43, 6.173, 23.922], [1.735, 2.675, 22.379], [6.475, 9.662, 20.222], [5.841, 7.859, 19.622], [7.06, 7.615, 18.092], [7.228, 5.857, 15.811], [6.988, 9.671, 22.396], [1.553, 9.671, 20.247], [9.562, 1.238, 17.918], [5.614, 2.669, 23.873], [5.569, 4.419, 21.914], [1.734, 6.176, 22.382], [2.851, 7.926, 22.098], [9.54, 6.333, 19.383], [8.099, 7.921, 22.109], [9.575, 7.922, 23.492], [5.736, 4.426, 19.809], [6.666, 6.178, 20.357], [5.57, 7.915, 21.913], [8.429, 2.669, 23.926], [9.577, 0.922, 23.491], [5.615, 6.168, 23.873], [5.706, 1.042, 19.753], [0.319, 4.424, 21.901], [8.177, 2.659, 18.223], [7.754, 2.834, 16.239], [9.699, 6.532, 16.221], [0.372, 2.675, 23.858], [2.825, 2.463, 18.569], [6.904, 2.694, 20.248], [4.318, 4.423, 23.494], [5.614, 9.672, 23.863], [2.67, 9.637, 18.37], [1.539, 6.211, 20.207], [2.853, 0.923, 22.096], [9.573, 4.284, 17.892], [4.318, 7.922, 23.494], [6.973, 4.447, 18.222], [9.571, 9.594, 19.473], [0.101, 0.949, 19.688], [2.849, 4.428, 22.098], [0.371, 6.173, 23.859], [8.565, 6.446, 14.428], [0.324, 0.929, 21.9], [4.319, 0.922, 23.493], [1.547, 0.892, 18.218], [1.525, 2.607, 20.237], [8.102, 0.922, 22.106], [0.155, 4.437, 19.69], [3.172, 2.674, 23.909], [3.172, 6.176, 23.914], [0.121, 3.901, 12.002], [5.513, 9.169, 15.321], [0.709, 4.5, 16.116], [3.302, 2.696, 16.64], [2.739, 1.055, 15.151], [8.585, 9.873, 17.284], [5.894, 3.248, 13.829], [6.804, 1.099, 18.14], [7.808, 8.573, 14.597], [2.149, 7.831, 12.217], [3.994, 0.538, 18.904], [5.518, 4.09, 16.108], [2.493, 6.146, 16.423], [8.185, 2.615, 14.185], [3.106, 9.696, 16.407], [1.471, 8.048, 15.261]]}, "structure_after_r2SCAN": {"cell_angstrom": [10.5, 10.5, 29.0], "elements": "O Si Si O O Si Si O O Si O O O O O O Si Si O O O O O Si O O O O O Si O O Si Si Si O O O O O Si O Si O O Si O Si O O O O O O Si Si Si O Si O Si O O O O O Si Si Si O O O O O O O Hf O O Hf Hf O Hf O Hf O O Hf O O O Hf O O Hf O Hf O O Hf O O O O Hf O O O Hf Hf O O O Hf O Hf O Hf O O O Hf O Hf O Hf O O O Hf O O Hf O O Hf O Hf O O O Hf O O Pb Sr Sr O Pb Pb O O O O O Sr O Pb O Sr", "tags": "0111011010010010000011001111000001011000110100110100011000110100110110001221211212112121121222211112112222122112222121112112211212111221221121221111111111111111", "positions_angstrom": [[3.617, 1.126, 7.208], [6.346, 1.334, 10.446], [10.296, 0.679, 11.665], [0.592, 1.896, 12.352], [2.63, 7.328, 5.381], [7.355, 6.272, 11.206], [3.627, 1.075, 10.923], [6.095, 4.151, 5.618], [7.336, 6.221, 12.773], [1.507, 3.139, 6.004], [9.418, 0.23, 5.835], [1.974, 8.392, 9.732], [2.141, 4.634, 5.765], [0.182, 6.115, 5.827], [6.223, 2.887, 9.957], [10.441, 2.784, 5.672], [6.279, 2.517, 5.809], [1.749, 6.162, 6.157], [7.219, 9.412, 6.687], [8.988, 1.961, 7.758], [3.122, 10.299, 11.768], [10.114, 8.098, 13.289], [2.459, 2.173, 5.107], [8.832, 9.543, 6.788], [8.613, 5.271, 10.628], [4.594, 8.286, 10.983], [0.159, 6.997, 10.738], [0.485, 9.776, 11.217], [9.32, 8.074, 6.392], [2.61, 7.685, 8.477], [4.846, 8.746, 6.148], [6.202, 2.205, 7.407], [6.778, 5.261, 6.609], [9.381, 9.47, 13.845], [9.443, 6.507, 6.763], [7.468, 0.604, 9.593], [6.523, 1.348, 12.056], [1.699, 2.822, 7.599], [9.465, 6.393, 8.395], [7.808, 2.2, 5.357], [1.082, 8.302, 11.077], [4.982, 1.034, 14.233], [3.26, 8.761, 5.925], [8.105, 7.595, 10.498], [5.09, 1.649, 5.092], [9.194, 1.832, 6.133], [2.7, 1.698, 9.732], [3.616, 8.775, 12.182], [9.324, 9.931, 8.286], [5.948, 6.174, 10.416], [3.969, 6.852, 8.791], [2.619, 8.9, 7.402], [6.53, 4.688, 8.108], [9.805, 1.327, 10.23], [5.368, 2.044, 13.038], [3.077, 2.262, 8.235], [6.088, 8.315, 7.054], [6.265, 6.781, 6.564], [9.303, 6.638, 9.955], [4.047, 2.218, 12.026], [3.602, 1.123, 5.577], [4.952, 0.601, 10.105], [8.343, 5.433, 6.264], [1.749, 6.509, 7.765], [9.135, 10.628, 12.687], [10.297, 10.07, 15.032], [5.746, 3.326, 8.486], [8.926, 0.856, 8.966], [5.158, 7.43, 9.747], [5.972, 8.356, 8.687], [3.092, 10.142, 5.074], [4.138, 3.494, 8.335], [4.724, 3.162, 19.284], [0.598, 8.258, 21.523], [0.647, 10.009, 23.478], [9.928, 4.96, 13.658], [2.013, 10.008, 22.003], [4.266, 8.376, 18.486], [9.795, 3.045, 19.576], [7.262, 3.001, 22.021], [0.435, 8.268, 19.448], [5.85, 1.256, 21.533], [8.526, 6.312, 17.286], [4.746, 5.753, 18.277], [9.854, 4.752, 23.113], [1.625, 8.287, 17.793], [8.706, 10.005, 23.543], [2.972, 6.573, 17.981], [4.159, 8.608, 13.639], [8.373, 4.751, 21.734], [2.01, 4.661, 18.039], [7.262, 6.502, 22.021], [3.448, 10.006, 23.537], [8.708, 6.505, 23.543], [2.013, 3.007, 22.0], [6.759, 9.998, 19.846], [6.121, 8.199, 19.272], [7.324, 7.96, 17.74], [7.448, 6.166, 15.554], [7.265, 10.003, 22.016], [1.827, 9.986, 19.878], [9.827, 1.555, 17.553], [5.892, 3.001, 23.493], [5.846, 4.75, 21.535], [2.012, 6.508, 22.002], [3.128, 8.258, 21.719], [9.799, 6.652, 19.047], [8.376, 8.253, 21.729], [9.852, 8.254, 23.113], [5.994, 4.742, 19.436], [6.922, 6.5, 19.972], [5.848, 8.247, 21.534], [8.706, 3.001, 23.546], [9.854, 1.254, 23.112], [5.892, 6.499, 23.494], [5.971, 1.37, 19.377], [0.596, 4.756, 21.521], [8.443, 2.974, 17.866], [8.011, 3.154, 15.863], [9.946, 6.812, 15.902], [0.649, 3.007, 23.478], [3.094, 2.768, 18.215], [7.178, 3.022, 19.869], [4.595, 4.755, 23.115], [5.891, 10.003, 23.484], [2.938, 9.932, 18.052], [1.815, 6.534, 19.842], [3.13, 1.255, 21.717], [9.833, 4.595, 17.542], [4.595, 8.254, 23.115], [7.235, 4.749, 17.862], [9.842, 9.912, 19.133], [0.368, 1.268, 19.314], [3.126, 4.76, 21.719], [0.648, 6.505, 23.479], [8.782, 6.706, 14.17], [0.601, 1.261, 21.521], [4.596, 1.254, 23.113], [1.818, 1.206, 17.855], [1.796, 2.932, 19.865], [8.379, 1.254, 21.726], [0.42, 4.747, 19.336], [3.449, 3.006, 23.53], [3.449, 6.508, 23.534], [0.284, 4.074, 11.753], [5.673, 9.346, 15.187], [0.986, 4.731, 15.761], [3.478, 3.052, 16.285], [2.81, 1.32, 14.924], [8.796, 10.178, 16.978], [5.98, 3.413, 13.596], [7.067, 1.423, 17.768], [7.982, 8.802, 14.368], [2.178, 7.934, 12.217], [4.279, 0.852, 18.494], [5.684, 4.458, 15.796], [2.762, 6.395, 16.07], [8.31, 2.951, 13.804], [3.268, 9.96, 16.094], [1.669, 8.298, 15.005]]}, "run_times": ["melt and quench of 2 cells with the learned potential PET-MAD, 64 runs (160 atoms): 3,573 to 6,079 s each on 4 vCPUs (AMD EPYC, Intel Xeon).", "r²SCAN relaxation, 128 runs (160 atoms): 104 to 586 s each on 16 vCPUs (AMD EPYC, Intel Xeon).", "HSE06 single point, 4 runs (160 atoms): 405 to 635 s each on 16 vCPUs (AMD EPYC)."]}